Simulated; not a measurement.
{"subject": "ZnO with Tl on 1.39% of the Zn sites (5.9×10²⁰ cm⁻³)", "series": ["Dopants on 1.39% of the Zn sites of ZnO (5.9×10²⁰ cm⁻³)", "Tl on Zn in ZnO"], "host": {"name": "ZnO", "space_group": "P6_3mc", "conventional_vectors_ang": {"a": [3.235, 0.0, 0.0], "b": [-1.618, 2.802, 0.0], "c": [0.0, 0.0, 5.212]}, "about": "Its lattice was relaxed beforehand in our DFT code, with r²SCAN.", "conduction_edge_at": "Γ", "valence_edge_at": "Γ"}, "cell": {"about": "One neutral dopant in a periodic cell with the undoped lattice, so the dopants form an ordered array, all of them substitutional, with no pairs, clusters or compensating defects. It doesn't show whether so much can be dissolved, or how much of it would be active in a real sample. In particular, one neutral dopant can't form a negative DX centre by taking another's electron.", "formula": "Zn71O72Tl", "nearest_dopants_apart_ang": 11.2, "vectors_ang": [[-9.706, -5.604, 0.0], [-9.706, 5.604, 0.0], [0.0, 0.0, -15.635]]}, "structure": {"method": "r²SCAN in VASP 6.6.1 (our patched build), on a k-mesh of 3×3×3, through Γ, with our own optimiser. PBEsol first relaxed 6 starts with no symmetry in a cell of 72 atoms: the dopant on its site, with its neighbours moved out or in, with a bond broken in either of two ways, and shaken. r²SCAN then relaxed the lowest few there, each with the symmetry that it nearly had, and the best once more with no symmetry and a bond stretched. The lowest, and up to three others that might be lower at this concentration, were then relaxed in this cell. A form with less symmetry is taken only if it's lower by about 0.03 eV. In r²SCAN, a dopant whose valence differs from the replaced atom's began with a moment, and unless one is given lost it, or was lower without it. A hybrid's own relaxation, which wasn't run, might trap a carrier that this leaves free.", "site": "Zn site, beside 4 O", "point_group": "3m", "keeps_the_site's_symmetry": true, "dopant's_move_ang": 0.03, "bonds_ang": ["O 2.231", "O 2.231", "O 2.231", "O 2.254"], "moment_bohr_magnetons": 0.77, "the_replaced_atom's_bonds_ang": ["O 1.971", "O 1.971", "O 1.971", "O 1.978"], "atoms_near_the_dopant_ang": ["Tl 0.000 0.000 0.000", "O -1.819 -1.050 -0.754", "O 0.000 2.100 -0.754", "O 1.818 -1.050 -0.754", "O 0.000 0.000 2.254", "O 0.000 0.000 -3.251", "Zn -1.671 -0.965 2.659", "Zn 0.000 1.930 2.659", "Zn 1.671 -0.965 2.659", "Zn -3.305 0.002 -0.022", "Zn 1.651 -2.863 -0.022", "Zn -1.651 -2.863 -0.022", "Zn 1.654 2.861 -0.022", "Zn -1.654 2.861 -0.022", "Zn 3.305 0.002 -0.022", "Zn -1.649 -0.952 -2.720", "Zn 0.000 1.904 -2.720", "Zn 1.649 -0.952 -2.720", "O 0.000 -3.724 -0.653", "O 3.225 1.862 -0.653", "O -3.225 1.862 -0.653", "O -3.239 -0.006 1.955", "O 1.625 -2.802 1.955", "O -1.625 -2.802 1.955", "O 1.614 2.808 1.955", "O -1.614 2.808 1.955", "O 3.239 -0.006 1.955"]}, "lattice_strain": {"method": "r²SCAN in VASP 6.6.1 (our patched build): the doped cell's stress, less the undoped cell's and corrected for the plane waves' cutoff and the forces left on its atoms, over the host's stiffness. This is the strain that would free the cell, to first order, averaged over the dopant's orientations. It includes the free carriers' own effect. The bands below are at the undoped lattice, and the gap's further change is the undoped host's under this strain, in r²SCAN.", "known_error": "Against measured lattices, for 17 dopants in Si, Ge, diamond, GaAs, GaSb and two oxides, the median error in the strain over the dopants' density was 0.25 Å³, or 9%, with every sign right, which passed our check. In those oxides, Nb's in SrTiO₃ was 1% too large, and Sn's in In₂O₃ 37% too small. It has no layered host.", "mean_linear_strain_percent": 0.234, "by_axis_percent": {"across c": 0.208, "along c": 0.287}, "linear_strain_over_the_dopants'_density_ang3": 3.98, "gap's_further_change_eV": -0.011}, "bands": {"method": "Each method is a self-consistent run in VASP 6.6.1 (our patched build) on the structure above, with a Gaussian smearing of 0.08 eV and no spin–orbit coupling. Our own script unfolds its orbitals by projecting them on the host's Bloch states. A doped cell's band edge is where most of the weight of the host's edge state has gone, so the dopant's own states may lie in the gap beyond it. Where the dopant splits degenerate states, an edge or valley is the mean of those that fold onto one k-point of the cell. Changes are from the same cell with no dopant, and an edge's own shift is against the mean potential at the cores of the host's atoms beyond the dopant's neighbours. A share on an atom is that of the weight within all the atoms' spheres. Carriers count as free where over half of their orbital (or 35%, if that gives a whole number of them) lies on the host's few states nearest the edge, or nearly all on its nearest dozen, and the edge itself holds some. Two filled orbitals that share one such state evenly count as one. The plane waves reach 430 eV, with the PAW files O_GW, Tl_d_GW and Zn_GW. Levels are from the doped cell's valence edge, and their ranges are over the k-points that were run. The dopant's own are the states with over a quarter of their weight on it, within the energies that were looked at. For these levels, an edge that isn't well defined is taken as the undoped cell's, aligned by the potential at the cores, or, in a cell with no free carriers or partly filled band, as its lowest empty level, if that is higher.", "known_error": "Which of a dopant's carriers are bound, and its own levels, weren't checked against measurements, and one dopant in a cell can't be a mixture of charge states. Mo on 6.25% of In₂O₃'s In sites has no free electrons here in HSE06, though measured Mo-doped films have 2 to 5×10²⁰ cm⁻³. In our tests on F in ZnO and Al in Si, a cutoff of 620 eV with finer grids moved the meta-GGAs' change of gap, Fermi level and mass by at most 1%. For Al in 54 atoms of Si, a finer k-mesh moved HSE06's by 3%, 1% and under 1%. The array's shape matters. For 147 dopants in two shapes of cell, scaled to one concentration, r²SCAN's change of gap differed by a median of 0.012 eV (28% of it), and for one in ten by over 0.04 eV, or more than its own size.", "r²SCAN, a meta-GGA": {"k_mesh": "3×3×3, through Γ", "spin": "It was started with a moment, and the array's moments are all parallel. An edge's level is the two spins' mean.", "outcome": "The dopant mixes so strongly with the host's conduction band that its electrons are neither clearly free nor clearly bound, so they are given no number, Fermi level or mass.", "moment_bohr_magnetons": {"cell": 0.77, "in_the_dopant's_sphere": 0.16, "in_its_neighbours'": 0.32}, "undoped_gap_eV": 1.232, "conduction_edge": {"note": "It isn't well defined, since the dopant spreads its weight over levels that lie well apart.", "split_in_the_majority_spin_between": [{"shift_eV": -0.337, "weight_percent": 74}, {"shift_eV": 0.699, "weight_percent": 25}]}, "valence_edge": {"shift_eV": -0.001, "weight_kept_percent": 98, "on_the_dopant_percent": 0.1, "minority_spin_over_majority_eV": 0.008}, "dopant's_own_levels": [{"shell": "s", "lies": "in the conduction band", "spin": "majority", "mean_eV": 1.37, "range_eV": [1.31, 1.45], "filled_percent": 86, "on_the_dopant_percent": 29}], "energies_looked_at_eV": [-1.2, 4.7]}, "TASK, a meta-GGA made for band gaps": {"k_mesh": "3×3×3, through Γ", "spin": "It was started with a moment, and the array's moments are all parallel. An edge's level is the two spins' mean.", "outcome": "The dopant mixes so strongly with the host's conduction band that its electrons are neither clearly free nor clearly bound, so they are given no number, Fermi level or mass.", "moment_bohr_magnetons": {"cell": 0.98, "in_the_dopant's_sphere": 0.27, "in_its_neighbours'": 0.46}, "undoped_gap_eV": 2.066, "conduction_edge": {"note": "It isn't well defined, since the dopant spreads its weight over levels that lie well apart.", "split_in_the_majority_spin_between": [{"shift_eV": -0.703, "weight_percent": 46}, {"shift_eV": 0.417, "weight_percent": 53}]}, "valence_edge": {"shift_eV": 0.005, "weight_kept_percent": 98, "on_the_dopant_percent": 0.1, "minority_spin_over_majority_eV": 0.011}, "gap_between_the_cell's_filled_and_empty_bands_at_the_k_points_run_eV": 0.126, "impurity_bands_in_the_gap": [{"spin": "majority", "mean_eV": 1.58, "range_eV": [1.36, 1.64], "filled_percent": 99, "on_the_dopant_percent": 33, "on_its_neighbours_percent": 45, "can_hold_electrons": 1}], "dopant's_own_levels": [{"shell": "s", "lies": "in the gap", "spin": "majority", "mean_eV": 1.58, "range_eV": [1.36, 1.64], "filled_percent": 99, "on_the_dopant_percent": 34}, {"shell": "s", "lies": "in the conduction band", "spin": "minority", "mean_eV": 2.22, "range_eV": [2.14, 2.31], "filled_percent": 0, "on_the_dopant_percent": 31}], "energies_looked_at_eV": [-1.2, 5.6]}, "LAK, a meta-GGA made for gaps and bonding": {"k_mesh": "3×3×3, through Γ", "spin": "It was started with a moment, and the array's moments are all parallel. An edge's level is the two spins' mean.", "outcome": "The dopant mixes so strongly with the host's conduction band that its electrons are neither clearly free nor clearly bound, so they are given no number, Fermi level or mass.", "moment_bohr_magnetons": {"cell": 0.85, "in_the_dopant's_sphere": 0.22, "in_its_neighbours'": 0.39}, "undoped_gap_eV": 1.463, "conduction_edge": {"note": "It isn't well defined, since the dopant spreads its weight over levels that lie well apart.", "split_in_the_majority_spin_between": [{"shift_eV": -0.43, "weight_percent": 65}, {"shift_eV": 0.586, "weight_percent": 34}]}, "valence_edge": {"shift_eV": 0.0, "weight_kept_percent": 98, "on_the_dopant_percent": 0.1, "minority_spin_over_majority_eV": 0.009}, "gap_between_the_cell's_filled_and_empty_bands_at_the_k_points_run_eV": -0.199, "impurity_bands_in_the_gap": [{"spin": "majority", "mean_eV": 1.38, "range_eV": [1.03, 1.47], "filled_percent": 93, "on_the_dopant_percent": 30, "on_its_neighbours_percent": 41, "can_hold_electrons": 1}], "dopant's_own_levels": [{"shell": "s", "lies": "in the gap", "spin": "majority", "mean_eV": 1.4, "range_eV": [1.19, 1.47], "filled_percent": 92, "on_the_dopant_percent": 31}], "energies_looked_at_eV": [-1.2, 5.0], "notes": ["The cell's own gap is negative, as its filled and empty bands overlap."]}, "no_result": {"HSE06": "It wasn't run in this cell."}}, "run_times": ["PBEsol relaxation of a doped cell in VASP, 6 runs (72 atoms): 428 to 1,010 s each on 8 vCPUs (AMD EPYC).", "r²SCAN relaxation of a doped cell in VASP, 4 runs (72 to 144 atoms): 1,855 to 14,664 s each on 32 vCPUs (AMD EPYC, Intel Xeon).", "r²SCAN bands of the doped cell in VASP (144 atoms): 5,107 s on 32 vCPUs (Intel Xeon).", "r²SCAN bands of the undoped cell in VASP (144 atoms): 1,849 s on 32 vCPUs (AMD EPYC).", "TASK bands of the doped cell in VASP (144 atoms): 7,754 s on 32 vCPUs (AMD EPYC).", "TASK bands of the undoped cell in VASP (144 atoms): 4,537 s on 32 vCPUs (AMD EPYC).", "LAK bands of the doped cell in VASP (144 atoms): 6,829 s on 32 vCPUs (AMD EPYC).", "LAK bands of the undoped cell in VASP (144 atoms): 2,318 s on 32 vCPUs (Intel Xeon).", "r²SCAN stress of the doped cell in VASP (144 atoms): 7,528 s on 32 vCPUs (Intel Xeon).", "r²SCAN stress of the undoped cell in VASP (144 atoms): 1,878 s on 32 vCPUs (Intel Xeon)."]}